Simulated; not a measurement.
{"formula": "Ti2Fe3Zn", "space_group": "P6_3/mmc", "property": "relaxed structure and formation energy", "method": {"name": "r²SCAN", "program": "dft", "known_error": "On magnetic metals in our tests, it missed measured formation enthalpies by 0.08 eV per atom and volumes by 2% on average. Its competing phases and elements may have used any of our builds. Put on one zero, their energies agreed within 0.13 meV per atom in nine of ten, but about one magnetic run in fifty ended in another state."}, "notes": ["A learned potential took the relaxation's first steps, and DFT finished it. No distortion of lower symmetry was looked for, except any that an order of spins or orbitals brings, so the crystal may be unstable against one.", "The hull is built from a list of measured and predicted phases of these elements, in the same method. Most of those were relaxed by a learned potential and then loosely by DFT, which in a few left the potential's cell as it was.", "In our tests the cohesive energies of 22 transition metals missed by 0.4 eV per atom on average, and a compound carries its elements' errors in proportion.", "The states at the Fermi level are averaged over about 0.1 eV.", "The formation energy is relative to ω-Ti (lower in r²SCAN than its usual form), ferromagnetic bcc Fe and hcp Zn.", "Our list of phases has no other structure of this formula, so none was compared.", "r²SCAN puts the magnetic metals Cr, Fe and Co too low in energy beside many of their compounds, so one that has been made can seem unstable, most of all where that element is among its competing phases. In our tests, the formation energies of CoSb, Co₂P, Zr₂Co, HfCo₂, FeGe, FeSi and Cr₃Si lay about 0.1 to 0.2 eV per atom above measured ones, but those of Pt's alloys with Cr or Fe (CrPt₃, FePt, FePt₃ and Fe₃Pt) lay about as far below.", "r²SCAN can give a metal moments that are too large, or that the real one lacks, and can choose the wrong order."], "values": {"formation_energy_eV_per_atom": -0.17, "energy_above_hull_meV_per_atom": 67, "cohesive_energy_eV_per_atom": 4.31, "band_gap_eV": 0.0, "states_at_fermi_level_per_eV_per_atom": 0.72, "unenhanced_sommerfeld_coefficient_mJ_per_K2_per_mol_of_atoms": 1.7, "density_g_per_cm3": 6.78, "volume_Å3_per_atom": 13.42, "magnetic_order": "ferrimagnetic", "kind_of_order_is_decided_in_this_method": true, "net_moment_μB_per_formula_unit": 3.39, "dimensions_of_bonding": 3, "is_polar": false, "nearest_neighbours_Å": {"Fe–Fe": 2.34, "Fe–Zn": 2.46, "Ti–Fe": 2.82}, "neighbours": {"Ti": "9 Fe (6 at 2.82 and 3 at 2.88 Å), 3 Zn at 2.83 Å and 4 Ti (1 at 2.95 and 3 at 2.97 Å)", "Fe": "4 Fe (2 at 2.34 and 2 at 2.47 Å), 2 Zn at 2.46 Å and 6 Ti (4 at 2.82 and 2 at 2.88 Å) [icosahedron]", "Zn": "6 Fe at 2.46 Å and 6 Ti at 2.83 Å [icosahedron]"}, "lowest_mixture_of_other_formulas": [{"formula": "TiFe2", "space_group": "Fd-3m", "share_of_atoms": 0.75, "formation_energy_eV_per_atom": -0.218, "structure_is_by_analogy": true}, {"formula": "TiZn2", "space_group": "P6_3/mmc", "share_of_atoms": 0.25, "formation_energy_eV_per_atom": -0.29, "structure_is_from": "the Materials Project"}], "energy_above_that_mixture_meV_per_atom": 67}, "structure": {"cell": {"a": 4.812, "c": 8.029}, "sites": [["Ti", "4f", "1/3", "2/3", 0.0661], ["Fe", "6h", 0.8289, 0.6578, 0.25], ["Zn", "2a", 0, 0, 0]], "relaxed_in": "r²SCAN", "before_relaxation": {"source": "a calculated one from the Open Quantum Materials Database", "space_group": "P6_3/mmc", "cell": {"a": 4.788, "c": 7.892}, "sites": [["Ti", "4f", "1/3", "2/3", 0.067], ["Fe", "6h", 0.8269, 0.6538, 0.25], ["Zn", "2a", 0, 0, 0]]}}, "notes_on_the_results": {"notes": ["The TiFe₂ in the mixture lies 7 meV per atom below a measured form, which is in space group P6_3/mmc (COD 1539904)."]}, "run_times": {"relaxation_and_ground_state": ["The learned potential PET-OMat, first guess at the structure, which DFT may not use (12 atoms): 12 s on 4 vCPUs (AMD EPYC).", "r²SCAN single point, 2 runs (12 atoms, spin-polarised): 34 s (75 k-points) and 65 s (245 k-points, light settings) on 4 vCPUs (Intel Xeon).", "r²SCAN relaxation, 2 runs (12 atoms, 320 k-points, spin-polarised, 6 steps): 23 s each on 16 vCPUs (Intel Xeon).", "r²SCAN single point, 18 runs (12 atoms, light settings): from 11 s (320 k-points) to 41 s (320 k-points, spin-polarised) on 4 vCPUs (Intel Xeon), summing to 9.4 min.", "r²SCAN single point, 52 runs (spin-polarised): from 7 s (12 atoms, 600 k-points) to 3.2 min (12 atoms, 320 k-points, light settings) on 16 vCPUs, summing to 29 min.", "r²SCAN single point with band energies (12 atoms, 600 k-points, bands at 128 k-points, spin-polarised): 25 s on 16 vCPUs (Intel Xeon).", "Together these used 8.9 vCPU-hours."]}}